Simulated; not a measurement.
{"formula": "Rb2TlInBr4", "space_group": "P2/m", "property": "spin–orbit splittings at the band edges", "method": {"name": "r²SCAN with spin–orbit coupling", "program": "dft", "known_error": "In our tests on 11 semiconductors with no atom heavier than tellurium, r²SCAN's split-off energies were typically 5% under the measured ones (in Carrier and Wei, arXiv:cond-mat/0403409), while its gaps are usually too narrow, and its spin splittings have had only one test against measurement (Sakano et al., arXiv:1205.3005)."}, "notes": ["The bands, and so the gap, were made self-consistent with spin–orbit coupling, with no atom moved.", "The crystal has an inversion, which with time reversal keeps every level twofold, so no band's spins are split.", "Coordinates of k are in the reciprocal axes of the conventional cell.", "The remaining notes are on the crystal's structure and ground state.", "Without spin–orbit coupling, the gap in r²SCAN+rVV10 of a halide of Tl or Pb is typically about 10% too narrow.", "With spin–orbit coupling a gap in r²SCAN+rVV10 is usually too narrow, so it needn't be nearer the real one than the gap without."], "values": {"r²SCAN_gap_without_the_coupling_eV": 2.99, "r²SCAN_gap_with_the_coupling_eV": 2.88, "valence_top_at": "zone-boundary point k = (0, 0.5, 0.5)", "conduction_bottom_at": "zone-boundary point k = (0.5, 0, 0)", "valence_spin_splitting_meV": 0, "valence_spin_splitting_coefficient_α_eV_Å": 0, "conduction_spin_splitting_meV": 0, "conduction_spin_splitting_coefficient_α_eV_Å": 0}, "structure": {"cell": {"a": 8.218, "b": 4.759, "c": 8.238, "beta": 109.54}, "sites": [["Rb", "1a", 0, 0, 0], ["Rb", "1f", 0, 0.5, 0.5], ["Tl", "1e", 0.5, 0.5, 0], ["In", "1g", 0.5, 0, 0.5], ["Br", "2m", 0.2574, 0, 0.7518], ["Br", "2n", 0.2579, 0.5, 0.2533]], "relaxed_in": "r²SCAN+rVV10", "starting_structure": "a calculated one from the Alexandria database"}, "ground_state": {"method": "r²SCAN+rVV10", "program": "dft", "energy_above_hull_meV_per_atom": 42, "magnetic_order": "none"}, "notes_on_the_results": {"notes": ["Without the coupling, neither edge is a threefold level that lies clear of the other bands, so no split-off energy is given."]}, "run_times": {"this_property": ["r²SCAN single point, 2 runs (8 atoms): 7 s (32 k-points) and 12 s (120 k-points) on 4 vCPUs (Intel Xeon).", "r²SCAN single point with band energies (8 atoms, 32 k-points, bands at 90 k-points): 8 s on 16 vCPUs (Intel Xeon).", "r²SCAN single point with band energies, 2 runs (8 atoms, 32 k-points): 9 s (bands at 17 k-points) and 15 s (bands at 60 k-points) on 4 vCPUs (Intel Xeon).", "r²SCAN+SOC single point with band energies (8 atoms, 32 k-points, with a search for the band edges over many further k-points): 14 s on 16 vCPUs (Intel Xeon).", "Together these used 8.7 vCPU-minutes."]}}